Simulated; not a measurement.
{"series": "Reduction of Cu(II) with 3 × L, at a net charge of +2, to Cu(I), with no proton", "what_changes": "the ligand L", "about": "These values are gathered from the members' own records, and the series may have further members that aren't given here. A pair of members is compared in the methods that have both. The methods disagree on it if two put it in opposite orders, each by more than any stated margin, and it's otherwise too close to tell if one is within that margin. Signs are counted likewise. A percentage is null where the mean size is within the margin. Agreement between methods doesn't show that they're right.", "quantities": [{"quantity": "standard potential against the hydrogen electrode, in V, with 12 outer waters", "methods_and_checks": ["Single points in def2-TZVPD and SMD water, with any CCSD(T) in a local approximation (DLPNO) and near its basis limit, on B3LYP-D4's structures and vibrations of the lowest forms that a learned potential proposed, at 25 °C. Any CCSD(T) has ωB97M-V's outer waters. All methods share their arrangements, which scatter by about 6 kJ/mol a solute, so small differences between members may be chance. Against 76 potentials that were measured, or follow from measured constants, ωB97M-V's values with 12 outer waters were 0.20 V off on average (34% of their mean size), with a mean error of +0.12. The other methods' average misses were: PBE0-D3(BJ) 0.19, r²SCAN-D4 0.31, CCSD(T) 0.08 (on 12). Between like-charged cases that differ only in the ion or the ligand, the 104 changes were off by 35% of their measured mean size, and 96% of the 83 of 0.2 V or more had the right sign. Within one oxidation state, the 46 changes were off by 14% of their measured mean size, and 100% of the 35 of 0.2 V or more had the right sign. The check of ωB97M-V, whose marks were 0.3 V, 50% and 85%, was passed."], "members": [{"member": "ammonia", "note": "[Cu(NH₃)₃(H₂O)₂]²⁺ + e⁻ ⇌ [Cu(NH₃)₃(H₂O)]⁺ + H₂O.", "ωB97M-V": 0.02, "PBE0-D3(BJ)": -0.05, "r²SCAN-D4": -0.2}, {"member": "hydroxylamine", "note": "[Cu(NH₂OH)₃(H₂O)₃]²⁺ + e⁻ ⇌ [Cu(NH₂OH)₃]⁺ + 3 H₂O. Its record lists a doubt.", "ωB97M-V": 0.06, "PBE0-D3(BJ)": 0.1, "r²SCAN-D4": -0.14}, {"member": "imidazole", "note": "[Cu(C₃H₄N₂)₃(H₂O)₂]²⁺ + e⁻ ⇌ [Cu(C₃H₄N₂)₃]⁺ + 2 H₂O.", "ωB97M-V": 0.13, "PBE0-D3(BJ)": 0.21, "r²SCAN-D4": 0.03}], "agreement": {"margin": 0.05, "all methods": {"on_each_member's_sign": {"agree": 0, "disagree": 1, "too_close_to_tell": 2}, "on_each_pair's_order": {"agree": 2, "disagree": 0, "too_close_to_tell": 1}}, "PBE0-D3(BJ) against ωB97M-V": {"on_each_member's_sign": {"agree": 2, "disagree": 0, "too_close_to_tell": 1}, "on_each_pair's_order": {"agree": 2, "disagree": 0, "too_close_to_tell": 1}, "mean_difference": 0.0167, "mean_absolute_difference_as_percent_of_the_mean_size": 90.5, "mean_absolute_difference_in_changes_between_members_as_percent_of_their_mean_size": 136.4}, "r²SCAN-D4 against ωB97M-V": {"on_each_member's_sign": {"agree": 0, "disagree": 1, "too_close_to_tell": 2}, "on_each_pair's_order": {"agree": 2, "disagree": 0, "too_close_to_tell": 1}, "mean_difference": -0.173, "mean_absolute_difference_as_percent_of_the_mean_size": 247.6, "mean_absolute_difference_in_changes_between_members_as_percent_of_their_mean_size": 109.1}}}, {"quantity": "standard potential against the hydrogen electrode, in V, with no outer waters", "methods_and_checks": ["Single points in def2-TZVPD and SMD water, with any CCSD(T) in a local approximation (DLPNO) and near its basis limit, on B3LYP-D4's structures and vibrations of the lowest forms that a learned potential proposed, at 25 °C. Each species' form was chosen by ωB97M-V, allowing for outer waters, and so needn't be its lowest without them, or in another method. Against 76 potentials that were measured, or follow from measured constants, ωB97M-V's values with no outer waters were 0.47 V off on average (83% of their mean size), with a mean error of +0.43. The other methods' average misses were: PBE0-D3(BJ) 0.36, r²SCAN-D4 0.27, LC-ωPBE-D3(BJ) 0.44, CCSD(T) 0.29 (on 12). Between like-charged cases that differ only in the ion or the ligand, the 104 changes were off by 29% of their measured mean size, and 99% of the 83 of 0.2 V or more had the right sign. Within one oxidation state, the 46 changes were off by 18% of their measured mean size, and 100% of the 35 of 0.2 V or more had the right sign. The check of ωB97M-V, whose marks were 0.3 V, 50% and 85%, was missed."], "members": [{"member": "ammonia", "note": "[Cu(NH₃)₃(H₂O)₂]²⁺ + e⁻ ⇌ [Cu(NH₃)₃]⁺ + 2 H₂O.", "ωB97M-V": 0.54, "PBE0-D3(BJ)": 0.31, "r²SCAN-D4": 0.1, "LC-ωPBE-D3(BJ)": 0.52}, {"member": "hydroxylamine", "note": "[Cu(NH₂OH)₃(H₂O)₃]²⁺ + e⁻ ⇌ [Cu(NH₂OH)₃]⁺ + 3 H₂O. Its record lists a doubt.", "ωB97M-V": 0.66, "PBE0-D3(BJ)": 0.4, "r²SCAN-D4": 0.16, "LC-ωPBE-D3(BJ)": 0.69}, {"member": "imidazole", "note": "[Cu(C₃H₄N₂)₃(H₂O)₂]²⁺ + e⁻ ⇌ [Cu(C₃H₄N₂)₃]⁺ + 2 H₂O.", "ωB97M-V": 0.5, "PBE0-D3(BJ)": 0.33, "r²SCAN-D4": 0.17, "LC-ωPBE-D3(BJ)": 0.5}], "agreement": {"margin": 0.05, "all methods": {"on_each_member's_sign": {"agree": 3, "disagree": 0}, "on_each_pair's_order": {"agree": 1, "disagree": 0, "too_close_to_tell": 2}}, "PBE0-D3(BJ) against ωB97M-V": {"on_each_member's_sign": {"agree": 3, "disagree": 0}, "on_each_pair's_order": {"agree": 2, "disagree": 0, "too_close_to_tell": 1}, "mean_difference": -0.22, "mean_absolute_difference_as_percent_of_the_mean_size": 38.8, "mean_absolute_difference_in_changes_between_members_as_percent_of_their_mean_size": 56.3}, "r²SCAN-D4 against ωB97M-V": {"on_each_member's_sign": {"agree": 3, "disagree": 0}, "on_each_pair's_order": {"agree": 1, "disagree": 0, "too_close_to_tell": 2}, "mean_difference": -0.423, "mean_absolute_difference_as_percent_of_the_mean_size": 74.7, "mean_absolute_difference_in_changes_between_members_as_percent_of_their_mean_size": 106.2}, "LC-ωPBE-D3(BJ) against ωB97M-V": {"on_each_member's_sign": {"agree": 3, "disagree": 0}, "on_each_pair's_order": {"agree": 2, "disagree": 0, "too_close_to_tell": 1}, "mean_difference": 0.00333, "mean_absolute_difference_as_percent_of_the_mean_size": 2.9, "mean_absolute_difference_in_changes_between_members_as_percent_of_their_mean_size": 31.2}}}]}